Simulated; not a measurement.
{"material": "amorphous As₂₁Se₇₉", "family": "infrared chalcogenide glasses", "design": {"base": "Se", "second": "As", "second_percent": 21, "third": null, "third_percent": 0, "fourth": null, "fourth_percent": 0}, "nominal_atomic_percent": {"As": 21.0, "Se": 79.0}, "method": "A learned potential (a NEP) cooled 6 melts of about 100 atoms (starting temperature 1200 K) at 0.7 K/ps, under 0.3 GPa, and another, PET-MAD, annealed them. r²SCAN+rVV10 then relaxed each glass's atoms and volume at 0 K. The melts were cooled under a load, which was chosen to bring six trial glasses near their measured densities. So fast a quench leaves more disorder than a real glass has, and the composition may really crystallise or unmix. The cells were relaxed in r²SCAN+rVV10 at one k-point, without spin, first by VASP and then more tightly by our DFT code, which moved a cell's atoms by up to 1.40 Å. The density, the neighbours, the spectrum and HSE06's levels are our DFT code's, of the cells as it left them. The moduli, the formation energy and any dielectric constant are VASP's, of the cells as VASP had left them. A cell counts as relaxed if no force is over 0.15 eV/Å. A learned potential proposes how the ions follow a strain or a field, and directions in which it slides are pinned. That can leave one cell's modulus a fifth too high. The moduli are Voigt's averages, an upper bound. Neighbours are counted within 0.4 Å of the sum of their covalent radii but not across four-membered rings, and their means are over the atoms. The mean bond length averages each kind of bond's median. The formation energy is from the elements' crystals and molecules, whose runs had their own cutoff and k-meshes, with no correction. The electrons' responses are plain r²SCAN's. The spectrum is our DFT code's, of independent electrons on a 2×2×2 mesh, with the empty bands raised by HSE06's shift. Tauc's line is fitted where α is 100,000 to 400,000 per cm. The index is at 1550 nm, from that spectrum alone. The index leaves out the defects' absorption, below the Tauc gap or under 0.25 eV in r²SCAN. From that cut up to the foot of the range of Tauc's fit, or to 0.2 eV above the cut if that is higher, ε₂ is capped by a curve of Tauc's form, (1 − cut/E)², which is scaled to meet the spectrum there, so that ε₂ falls to zero with no step. That shape is a choice. The index's standard error holds the cut and the cap still. A nearly gapless cell's index can be a fifth from the others'. The gap between a cell's HSE06 levels is left out where its gap at Γ in r²SCAN+rVV10 is under 0.25 eV, as such a cell may have a lower state with spin. In plain r²SCAN the mean gap of the cells whose HSE06 gaps are given is 0.90 eV at Γ, but 0.77 eV on the spectrum's mesh, so a gap at Γ can overstate a cell's band gap.", "check_against_measurements": {"summary": "Against measurements on chalcogenide films and glasses, this method's mean error, and its root-mean-square error in a change, were: density 3% low and 4% (32 cases, and 1 with no value); Young's modulus 14% low and 20% (32 cases); index 7% high and 11% (18 cases); dielectric constant κ 4% high and 24% (8 cases, and 2 with no value); Tauc gap 22% low and 29% (27 cases). Over amorphous materials of all sorts, they were 1% high and 2% for 50 bond lengths, and 1% high and 13% for 53 coordination numbers. Between like materials the Tauc gap did no better than predicting no change. There were too few cases to judge dielectric constant κ. No formation energy or thermal conductivity was compared. The check didn't have the cap on the spectrum, or our DFT code's relaxation, spectra and levels, so the errors with those are untested.", "properties": {"density": {"bar": "met", "least_change_taken_as_resolved": "10%"}, "Young's modulus": {"bar": "missed, with an error in a change of 20%, against a bar of 13% and 44% for predicting no change", "least_change_taken_as_resolved": "22%"}, "refractive index": {"bar": "missed, with an error in a change of 11%, against a bar of 3.5% and 22% for predicting no change", "least_change_taken_as_resolved": "13%"}, "mean bond length": {"bar": "missed, with an error in a change of 2.7% among films, against a bar of 2% and 22% for predicting no change", "least_change_taken_as_resolved": "4%"}, "mean coordination number": {"bar": "missed, with an error in a change of 13% (15% among films), against a bar of 10% and 69% for predicting no change", "least_change_taken_as_resolved": "17%"}}, "failed": {"Tauc gap, between like materials": "an error in a change of 29%, against a bar of 9% and 24% for predicting no change"}}, "density_g_per_cm3": {"mean": 4.259, "standard_error": 0.024, "cells": 6}, "youngs_modulus_gpa": null, "refractive_index": {"mean": 2.709, "standard_error": 0.01, "cells": 6}, "static_dielectric_constant": {"mean": 8.811, "standard_error": 0.171, "cells": 3}, "tauc_gap_ev": {"mean": 1.507, "standard_error": 0.028, "cells": 6}, "mean_coordination": {"mean": 2.21, "standard_error": 0.006, "cells": 6}, "mean_bond_length_angstrom": {"mean": 2.394, "standard_error": 0.001, "cells": 6}, "formation_energy_ev_per_atom": {"mean": 0.03, "standard_error": 0.003, "cells": 6}, "reuss_lower_bound_on_youngs_modulus_gpa": null, "neighbours": {"As": {"Se": {"number": 3.0, "median_distance_angstrom": 2.423}}, "Se": {"As": {"number": 0.796, "median_distance_angstrom": 2.423}, "Se": {"number": 1.2, "median_distance_angstrom": 2.355}}}, "spectrum": {"note": "Near and below the gap it includes the defect states that so fast a quench leaves. There one cell's transition can dominate, and so coarse a mesh can exaggerate it.", "photon_energy_ev": [0.5, 1.0, 1.5, 2.0, 2.5, 3.0, 3.5, 4.0, 4.5], "epsilon_2": [0.0, 0.735, 0.417, 1.643, 4.405, 6.777, 8.133, 8.665, 8.554]}, "each_cells_hse06_gap_between_levels_at_gamma_ev": [1.91, 1.826, 0.417, 1.655, 0.767, null], "hse06_shift_of_the_spectrum_ev": 0.519, "each_cells_refractive_index": [2.697, 2.673, 2.701, 2.714, 2.728, 2.741], "notes_on_the_results": {"why_null": "Values of youngs_modulus_gpa and reuss_lower_bound_on_youngs_modulus_gpa that aren't known to be sound are left out.", "remarks": ["Cell 3 gave no response to a field. As VASP had left it, its gap in r²SCAN is under 0.25 eV, which is too narrow for a finite field.", "HSE06's highest filled and lowest empty levels at Γ may be a defect's.", "HSE06's shift is how much further apart it puts the six levels on each side of the gap, on average, than r²SCAN does.", "Tauc's line is fitted to the cells' mean r²SCAN spectrum of independent electrons, raised by HSE06's shift, where α is 100,000 to 400,000 cm⁻¹.", "The cells that have a spectrum have a mean density of 4.259 g/cm³.", "The index depends on the place and the shape of its cut. With a linear ramp from 0.2 eV below the cut to 0.2 eV above it, in place of the cap, it would be 2.718."]}, "run_times": ["melt and quench on a learned NEP in LAMMPS, and an anneal on PET-MAD-S 1.6, 6 runs (97 to 104 atoms): 1,026 to 1,146 s each on 4 vCPUs (AMD EPYC).", "r²SCAN+rVV10 relaxation in our DFT code, 6 runs (97 to 104 atoms): 126 to 339 s each on 8 vCPUs (AMD EPYC).", "r²SCAN optical spectrum and HSE06 levels in our DFT code, 6 runs (97 to 104 atoms): 139 to 216 s each on 16 vCPUs (AMD EPYC)."]}